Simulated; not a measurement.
{"formula": "BaPr2Ti3O10", "space_group": "Cmcm", "property": "Bader charges", "method": {"name": "r²SCAN, with Bader's analysis of the density", "program": "our DFT code", "known_error": "In our tests on ten compounds of lanthanides with 4f in the core, our DFT code's charge on the lanthanide was 0.03 to 0.08 e higher than VASP's, and no other element's differed by more."}, "notes": ["Sites are numbered by element in the order of the structure's list, and are given only where an element's atoms differ by 0.05 e or more.", "A Bader charge is not an oxidation state: in a salt it's usually smaller, and in an alloy it also counts how the atoms share the space.", "Our own script averages the atoms' charges, and gives any maximum of the density on a bond between two like atoms of a non-metal or metalloid to those atoms.", "The remaining notes are on the crystal's structure and ground state.", "Pr is calculated as trivalent, with its 4f electrons held in the core, so their moment and levels are left out. Its PAW file is pslibrary's, regenerated with an added f projector that was set by agreement with VASP.", "Pr's filled 4f level can really lie above the anions' bands, and narrow the gap greatly.", "The gap in r²SCAN is usually too narrow, unless a real 4f level lies inside it."], "values": {"mean_charges_e": {"Ba": 1.63, "Pr": 2.24, "Ti": 2.31, "O": -1.31}, "charges_of_unlike_sites_e": {"O1": -1.34, "O2": -1.3, "O3": -1.32, "O4": -1.33, "O5": -1.35, "O6": -1.22, "O7": -1.32}, "mean_basin_volumes_Å3": {"Ba": 25.0, "Pr": 16.2, "Ti": 6.9, "O": 13.3}}, "structure": {"cell": {"a": 3.906, "b": 28.292, "c": 7.654}, "sites": [["Ba", "4c", 0, 0.2583, 0.25], ["Pr", "4c", 0, 0.4271, 0.25], ["Pr", "4c", 0, 0.5799, 0.25], ["Ti", "4a", 0, 0, 0], ["Ti", "8f", 0, 0.1468, 0.505], ["O", "4b", 0, 0.5, 0], ["O", "4c", 0, 0.1456, 0.25], ["O", "4c", 0, 0.8759, 0.25], ["O", "4c", 0, 0.9852, 0.25], ["O", "8f", 0, 0.0668, 0.0459], ["O", "8f", 0, 0.2077, 0.5443], ["O", "8f", 0, 0.3679, 0.0072]], "relaxed_in": "r²SCAN", "starting_structure": "a calculated one from the Materials Project"}, "ground_state": {"method": "r²SCAN", "program": "our DFT code", "energy_above_hull_meV_per_atom": 4, "magnetic_order_without_4f_moments": "none"}, "run_times": {"this_property": ["Our DFT code, r²SCAN single point with Bader charges (32 atoms, 120 k-points): 27 s on 16 vCPUs (AMD EPYC)."]}}